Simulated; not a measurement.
{"material": "amorphous SiO₂/largely crystalline HfO₂ with an oxide layer of 75% Po and 25% Ga", "family": "dipole layers between amorphous silica and largely crystalline hafnia", "design": {"dopant": "Po", "codopant": "Ga", "share": 25}, "added_cations_1e14_per_cm2": {"Ga": 1.81, "Po": 5.44}, "method": "Learned potentials made this structure. NEP89 quenched the two films, and PET-MAD relaxed them, and then, with every mass set to 25 u, melted the middle of the stack at 5000 K, held it at 3200 K for 4.5 ps, cooled it to 1400 K in 9 ps and then to 100 K, and relaxed it. r²SCAN at 500 eV (PAW, Γ point, dipole correction) then relaxed it for up to 12 steps, towards 0.12 eV/Å. Atoms tagged 0 stayed where the potentials put them, and those tagged 2 moved as one body. The undoped stacks' and crystalline oxides' values were calculated beforehand in the DFT code, with the same PAW files. A threshold shift is the vacuum step of a blank, which is the same stack with a layer of HfO₂, less this stack's.", "check_against_measurements": "This method missed its check: for six elements, differences between mean shifts were 0.32 V off, where 0.25 was allowed and predicting no change gives 0.44. That supports a large change's direction, and not its size. The other quantities are unchecked. No measured shift was compared for Ga. No measured shift was compared for Po.", "limits": "There is no silicon channel, gate metal or fixed charge, and the layer was put at the interface by hand. The potentials have no explicit long-range electrostatics. PET-MAD's energies favour large dipoles more than r²SCAN's do, so it probably exaggerates differences between layers. The slab's free faces can set its gap. The melt's height is fixed by an assumed volume for each oxide, which the added thickness mostly repeats.", "note": "This is one small glass. Its step scatters from glass to glass by 0.6 to 1.2 V, depending on the layer, so only the mean of many is a prediction. A state's shares are as the DFT code divides it among the atoms, and another division would give other shares.", "zero_of_the_shifts": "The blank only adds HfO₂ to HfO₂, which should shift nothing, yet its vacuum step lies 0.26 ± 0.05 V from that of the stack with no layer, for an unknown cause. So the zero of these shifts is unsure by about that much, and those from the blank were mostly more negative than the measured ones.", "threshold_shift_of_all_cells_V": {"mean": -0.705, "standard_error": 0.066, "cells": 123, "mean_from_the_stack_with_no_layer": -0.446}, "r2SCAN": {"vacuum_step_hafnia_less_silica_eV": -1.659, "slab_gap_eV": 3.205, "highest_filled_state_shares": {"Si": 0.0, "O": 0.93, "Hf": 0.04, "Po": 0.02, "Ga": 0.0}, "lowest_empty_state_shares": {"Si": 0.01, "O": 0.46, "Hf": 0.03, "Po": 0.5, "Ga": 0.0}, "threshold_shift_V": -0.125, "largest_force_left_eV_per_angstrom": 0.099, "dopants": {"Ga": {"effective_coordination_number": 3.94, "oxygen_bond_angstrom": 1.852, "share_of_its_oxygens_on_Si": 0.38, "share_of_its_oxygens_on_Hf": 0.38}, "Po": {"effective_coordination_number": 4.38, "oxygen_bond_angstrom": 2.155, "share_of_its_oxygens_on_Si": 0.27, "share_of_its_oxygens_on_Hf": 0.73}}, "Si_O_Si_bridges": 41, "oxygens_on_one_Si": 14, "O_O_bonds": 0}, "structure_from_the_learned_potentials": {"cell_angstrom": [10.5, 10.5, 29.0], "elements": "Si Si Si O O Si O Si O O O O O Si O Si O Si O O O Si O O Si O O O O O Si Si Si O Si Si O Si O O O O Si O Si O O O O O Si Si O O O Si Si O O O Si O O Si O O O O O O O O O O Hf O Hf Hf Hf O O Hf O O O O O O Hf Hf O Hf Hf O O Hf Hf O O Hf Hf Hf O O O Hf O Hf O Hf Hf O O O O O Hf O O Hf O O O O O O O O O O Hf O O O O O Hf O O Hf O O O Hf O O Po O O O O O O Po Ga O O Ga O O Po O O O Po Po Po", "tags": "01111111100001010101110111110010001100111110011111000000000100001001011121112222112112211221212212122121211122121112112211112121121122212122222111111111111111111111111", "positions_angstrom": [[6.223, 4.49, 6.419], [6.299, 4.616, 9.43], [8.224, 2.631, 10.43], [4.895, 5.39, 9.72], [2.415, 3.189, 17.936], [1.366, 4.314, 11.042], [1.005, 4.707, 9.481], [3.918, 6.345, 13.295], [1.511, 2.709, 11.301], [4.187, 0.811, 5.768], [7.568, 8.087, 5.87], [6.368, 3.982, 7.947], [7.666, 4.291, 5.671], [6.253, 9.064, 11.778], [9.73, 7.758, 7.351], [1.915, 2.099, 12.767], [4.166, 2.169, 7.962], [3.624, 10.455, 11.423], [9.373, 4.705, 7.605], [1.102, 5.211, 16.182], [6.281, 6.006, 18.167], [2.659, 1.797, 17.035], [4.89, 8.663, 6.223], [4.765, 4.974, 13.278], [9.682, 8.035, 11.657], [7.418, 5.77, 9.498], [8.618, 7.71, 10.459], [6.951, 10.125, 10.734], [3.679, 10.112, 8.062], [10.27, 10.38, 7.079], [7.421, 0.075, 9.236], [9.988, 9.17, 8.092], [6.169, 7.696, 6.679], [6.127, 0.39, 8.244], [7.212, 7.34, 9.702], [3.652, 6.122, 10.473], [9.416, 6.224, 5.322], [9.2, 7.764, 5.816], [9.442, 3.511, 9.862], [2.862, 4.882, 11.108], [2.566, 9.476, 10.737], [4.507, 3.214, 19.923], [1.74, 8.329, 9.975], [8.571, 9.499, 8.77], [10.389, 3.931, 8.618], [6.121, 7.723, 10.852], [8.171, 1.473, 9.302], [6.797, 3.453, 10.447], [0.515, 4.908, 12.275], [9.702, 9.594, 12.057], [9.216, 4.729, 5.975], [3.746, 9.859, 6.442], [6.428, 7.874, 8.302], [5.076, 3.48, 5.813], [2.205, 9.547, 5.901], [0.645, 10.102, 5.745], [0.906, 2.618, 6.076], [0.977, 9.071, 8.713], [0.717, 1.18, 5.274], [2.788, 7.14, 9.529], [3.995, 2.358, 6.342], [5.842, 6.102, 6.381], [2.51, 2.918, 5.95], [4.596, 0.791, 8.725], [4.321, 0.898, 10.289], [0.59, 2.769, 7.696], [10.373, 3.712, 5.399], [0.53, 1.573, 13.45], [10.183, 8.895, 5.05], [3.797, 2.035, 15.975], [2.891, 0.835, 12.529], [3.908, 7.003, 11.832], [9.772, 4.638, 22.128], [7.985, 6.947, 15.782], [9.679, 2.186, 19.734], [2.817, 8.914, 18.267], [1.023, 0.503, 22.42], [6.272, 8.411, 23.517], [2.768, 3.164, 23.52], [6.272, 9.885, 22.128], [6.119, 3.423, 17.886], [2.686, 2.193, 19.899], [6.272, 1.912, 21.935], [8.747, 0.938, 14.363], [4.571, 0.725, 20.358], [4.52, 1.868, 23.893], [1.022, 1.873, 23.893], [6.272, 0.727, 18.283], [7.949, 9.979, 18.463], [9.772, 3.166, 23.52], [2.773, 9.888, 22.134], [9.742, 7.24, 19.773], [6.269, 3.163, 23.519], [4.546, 6.0, 20.189], [1.022, 7.121, 23.893], [9.775, 8.415, 23.522], [4.605, 9.892, 18.826], [2.772, 1.915, 21.934], [10.063, 3.24, 17.723], [4.522, 0.501, 22.419], [4.52, 5.749, 22.413], [4.422, 3.526, 14.677], [6.275, 7.161, 21.931], [8.13, 8.55, 19.86], [8.018, 1.868, 23.891], [0.972, 9.999, 18.492], [8.24, 9.695, 16.442], [0.815, 4.749, 18.384], [8.023, 7.118, 23.886], [1.021, 5.754, 22.417], [6.38, 7.321, 19.827], [1.018, 4.315, 23.946], [0.929, 3.32, 19.966], [2.377, 6.276, 13.924], [4.841, 7.279, 14.338], [4.52, 4.309, 23.941], [0.167, 5.798, 13.999], [8.002, 6.126, 20.356], [9.778, 1.917, 21.936], [2.773, 8.413, 23.52], [4.494, 8.467, 20.204], [0.999, 5.989, 20.25], [6.18, 8.728, 18.307], [10.03, 8.575, 17.947], [8.02, 4.31, 23.942], [0.952, 8.558, 20.013], [9.774, 9.888, 22.133], [9.72, 5.917, 18.27], [9.703, 0.619, 18.46], [6.271, 4.635, 22.128], [2.663, 7.477, 19.849], [3.218, 0.928, 18.325], [4.523, 7.116, 23.886], [2.771, 7.164, 21.933], [9.783, 7.167, 21.934], [5.946, 2.295, 14.231], [8.021, 5.75, 22.415], [1.182, 0.728, 20.165], [2.769, 4.637, 22.131], [8.022, 0.499, 22.42], [4.524, 9.558, 23.944], [8.021, 9.56, 23.945], [1.024, 9.563, 23.95], [6.38, 2.145, 19.763], [8.541, 2.029, 11.861], [7.993, 2.309, 16.358], [7.629, 4.729, 17.054], [1.324, 0.913, 16.771], [0.303, 7.547, 15.264], [4.814, 9.671, 12.172], [7.014, 8.711, 13.177], [0.647, 7.689, 10.993], [2.461, 6.163, 18.251], [9.985, 2.467, 15.642], [9.37, 8.218, 16.177], [6.416, 4.865, 15.418], [7.952, 0.77, 20.284], [9.54, 0.77, 12.656], [8.039, 3.254, 19.683], [3.84, 5.03, 16.028], [2.505, 6.645, 16.099], [9.494, 4.32, 14.824], [2.701, 3.129, 13.727], [9.432, 7.021, 12.936], [4.536, 4.733, 18.414], [6.93, 0.856, 15.269], [6.854, 6.636, 14.066]]}, "structure_after_r2SCAN": {"cell_angstrom": [10.5, 10.5, 29.0], "elements": "Si Si Si O O Si O Si O O O O O Si O Si O Si O O O Si O O Si O O O O O Si Si Si O Si Si O Si O O O O Si O Si O O O O O Si Si O O O Si Si O O O Si O O Si O O O O O O O O O O Hf O Hf Hf Hf O O Hf O O O O O O Hf Hf O Hf Hf O O Hf Hf O O Hf Hf Hf O O O Hf O Hf O Hf Hf O O O O O Hf O O Hf O O O O O O O O O O Hf O O O O O Hf O O Hf O O O Hf O O Po O O O O O O Po Ga O O Ga O O Po O O O Po Po Po", "tags": "01111111100001010101110111110010001100111110011111000000000100001001011121112222112112211221212212122121211122121112112211112121121122212122222111111111111111111111111", "positions_angstrom": [[6.223, 4.49, 6.419], [6.32, 4.634, 9.409], [8.222, 2.649, 10.381], [4.923, 5.43, 9.653], [2.414, 3.263, 17.636], [1.414, 4.328, 10.964], [1.024, 4.734, 9.427], [3.952, 6.415, 13.119], [1.605, 2.722, 11.191], [4.187, 0.811, 5.768], [7.568, 8.087, 5.87], [6.368, 3.982, 7.947], [7.666, 4.291, 5.671], [6.317, 9.124, 11.75], [9.73, 7.758, 7.351], [1.958, 2.124, 12.671], [4.166, 2.169, 7.962], [3.657, 10.458, 11.404], [9.373, 4.705, 7.605], [1.137, 5.258, 15.907], [6.27, 6.028, 17.875], [2.682, 1.866, 16.752], [4.89, 8.663, 6.223], [4.799, 5.045, 13.067], [9.757, 8.023, 11.566], [7.449, 5.773, 9.489], [8.732, 7.686, 10.348], [6.996, 10.187, 10.716], [3.679, 10.112, 8.062], [10.27, 10.38, 7.079], [7.441, 0.11, 9.199], [9.988, 9.17, 8.092], [6.169, 7.696, 6.679], [6.127, 0.39, 8.244], [7.279, 7.349, 9.659], [3.67, 6.168, 10.354], [9.416, 6.224, 5.322], [9.2, 7.764, 5.816], [9.465, 3.531, 9.88], [2.882, 4.96, 11.05], [2.609, 9.479, 10.705], [4.455, 3.267, 19.631], [1.786, 8.338, 9.929], [8.571, 9.499, 8.77], [10.389, 3.931, 8.618], [6.266, 7.742, 10.881], [8.179, 1.519, 9.226], [6.803, 3.478, 10.442], [0.536, 4.875, 12.198], [9.778, 9.588, 11.941], [9.216, 4.729, 5.975], [3.746, 9.859, 6.442], [6.428, 7.874, 8.302], [5.076, 3.48, 5.813], [2.205, 9.547, 5.901], [0.645, 10.102, 5.745], [0.906, 2.618, 6.076], [0.977, 9.071, 8.713], [0.717, 1.18, 5.274], [2.812, 7.17, 9.398], [3.995, 2.358, 6.342], [5.842, 6.102, 6.381], [2.51, 2.918, 5.95], [4.596, 0.791, 8.725], [4.342, 0.925, 10.29], [0.59, 2.769, 7.696], [10.373, 3.712, 5.399], [0.544, 1.625, 13.324], [10.183, 8.895, 5.05], [3.91, 2.093, 15.784], [2.911, 0.827, 12.516], [3.952, 7.098, 11.671], [9.745, 4.678, 21.82], [8.015, 6.966, 15.557], [9.648, 2.23, 19.44], [2.787, 8.941, 17.932], [0.996, 0.543, 22.113], [6.245, 8.451, 23.21], [2.741, 3.205, 23.212], [6.245, 9.925, 21.82], [6.062, 3.45, 17.601], [2.657, 2.255, 19.617], [6.244, 1.953, 21.627], [8.74, 0.916, 14.201], [4.57, 0.762, 20.041], [4.493, 1.908, 23.585], [0.995, 1.913, 23.585], [6.242, 0.766, 17.955], [7.924, 10.014, 18.192], [9.745, 3.207, 23.212], [2.746, 9.928, 21.826], [9.708, 7.286, 19.478], [6.242, 3.204, 23.211], [4.508, 6.058, 19.887], [0.995, 7.161, 23.585], [9.748, 8.456, 23.214], [4.575, 9.932, 18.518], [2.745, 1.955, 21.626], [10.05, 3.296, 17.461], [4.494, 0.541, 22.111], [4.492, 5.79, 22.105], [4.518, 3.596, 14.463], [6.248, 7.202, 21.623], [8.098, 8.589, 19.577], [7.991, 1.908, 23.583], [0.951, 10.044, 18.223], [8.199, 9.724, 16.184], [0.807, 4.81, 18.109], [7.996, 7.158, 23.578], [0.994, 5.795, 22.109], [6.348, 7.34, 19.521], [0.991, 4.355, 23.638], [0.912, 3.378, 19.683], [2.412, 6.352, 13.732], [4.868, 7.323, 14.183], [4.493, 4.35, 23.633], [0.167, 5.792, 13.886], [7.982, 6.159, 20.034], [9.751, 1.958, 21.628], [2.746, 8.454, 23.212], [4.456, 8.532, 19.901], [0.974, 6.04, 19.938], [6.152, 8.76, 18.016], [9.994, 8.634, 17.693], [7.993, 4.351, 23.634], [0.942, 8.617, 19.719], [9.747, 9.928, 21.825], [9.712, 5.97, 17.954], [9.695, 0.678, 18.137], [6.244, 4.675, 21.82], [2.657, 7.52, 19.56], [3.155, 0.964, 18.05], [4.496, 7.156, 23.578], [2.744, 7.205, 21.625], [9.755, 7.207, 21.626], [5.99, 2.326, 13.97], [7.994, 5.79, 22.107], [1.147, 0.781, 19.866], [2.742, 4.678, 21.823], [7.994, 0.54, 22.112], [4.497, 9.598, 23.637], [7.993, 9.6, 23.637], [0.997, 9.604, 23.642], [6.32, 2.188, 19.449], [8.537, 2.009, 11.794], [7.958, 2.335, 16.148], [7.62, 4.698, 16.848], [1.335, 1.025, 16.421], [0.354, 7.602, 15.098], [4.858, 9.685, 12.148], [7.063, 8.798, 13.166], [0.744, 7.656, 10.98], [2.483, 6.195, 17.974], [9.96, 2.449, 15.449], [9.356, 8.263, 15.933], [6.459, 4.877, 15.17], [7.927, 0.822, 19.96], [9.58, 0.76, 12.528], [8.002, 3.292, 19.35], [3.878, 5.111, 15.823], [2.51, 6.732, 15.845], [9.496, 4.323, 14.672], [2.732, 3.185, 13.604], [9.424, 7.025, 12.837], [4.499, 4.783, 18.096], [6.909, 0.895, 15.055], [6.876, 6.68, 13.878]]}, "run_times": ["melt and quench of 2 cells with the learned potential PET-MAD, 64 runs (167 atoms): 2,151 to 11,276 s each on 4 vCPUs (AMD EPYC, Intel Xeon).", "r²SCAN relaxation, 127 runs (167 atoms): 520 to 3,984 s each on 16 vCPUs (AMD EPYC, Intel Xeon).", "HSE06 single point, 4 runs (167 atoms): 663 to 1,108 s each on 16 vCPUs (AMD EPYC, Intel Xeon)."]}